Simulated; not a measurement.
{"series": "Ni on Ga's site in different crystals, at a charge of 0, as a scatterer of heat", "what_changes": "the host, in order of its own conductivity", "about": "These values are gathered from the members' own records, and the series may have further members that aren't given here. A pair of members is compared in the methods that have both. The methods disagree on it if two put it in opposite orders, each by more than any stated margin, and it's otherwise too close to tell if one is within that margin. Signs are counted likewise. A percentage is null where the mean size is within the margin. Agreement between methods doesn't show that they're right.", "quantities": [{"quantity": "the thermal resistivity that 1e20 defects per cm³ add at 300 K, in m K/kW", "methods_and_checks": ["Each value is from VASP's force constants in that method, our T-matrix for one defect, and phono3py's Boltzmann equation, with our own sum over the three lowest branches. HSE06 and PBEsol take part of their force constants from r²SCAN, so the three aren't independent. Scattering by free carriers is left out, and for dopants that give them the measured added resistivity is typically four times r²SCAN's. For other impurities r²SCAN's is typically off by a factor of 1.6, either way. Both missed our pass mark of 1.5. Defects nearly always lower the conductivity, so the tally of signs says little here."], "members": [{"member": "GaAs", "note": "It's rough in HSE06, for a reason that its own record gives.", "r²SCAN": 3.74, "HSE06": 12.2, "PBEsol": 6.15}, {"member": "GaN", "r²SCAN": 0.423, "HSE06": 0.306, "PBEsol": 0.688}], "agreement": {"all methods": {"on_each_member's_sign": {"agree": 2, "disagree": 0}, "on_each_pair's_order": {"agree": 1, "disagree": 0}}, "HSE06 against r²SCAN": {"on_each_member's_sign": {"agree": 2, "disagree": 0}, "on_each_pair's_order": {"agree": 1, "disagree": 0}, "mean_difference": 4.17, "mean_absolute_difference_as_percent_of_the_mean_size": 206.0, "mean_absolute_difference_in_changes_between_members_as_percent_of_their_mean_size": 258.6}, "PBEsol against r²SCAN": {"on_each_member's_sign": {"agree": 2, "disagree": 0}, "on_each_pair's_order": {"agree": 1, "disagree": 0}, "mean_difference": 1.34, "mean_absolute_difference_as_percent_of_the_mean_size": 64.3, "mean_absolute_difference_in_changes_between_members_as_percent_of_their_mean_size": 64.7}}}, {"quantity": "the fall in the conductivity, as a mean over directions, at 300 K with 1e20 defects per cm³, in per cent", "methods_and_checks": ["Each value is from VASP's force constants in that method, our T-matrix for one defect, and phono3py's Boltzmann equation, with our own sum over the three lowest branches. HSE06 and PBEsol take part of their force constants from r²SCAN, so the three aren't independent. Scattering by free carriers is left out, and for dopants that give them the measured added resistivity is typically four times r²SCAN's. For other impurities r²SCAN's is typically off by a factor of 1.6, either way. Both missed our pass mark of 1.5. Defects nearly always lower the conductivity, so the tally of signs says little here."], "members": [{"member": "GaAs", "note": "It's rough in HSE06, for a reason that its own record gives.", "r²SCAN": 13.9, "HSE06": 36.5, "PBEsol": 18.5}, {"member": "GaN", "r²SCAN": 9.1, "HSE06": 6.7, "PBEsol": 13.2}], "agreement": {"margin": 1.0, "all methods": {"on_each_member's_sign": {"agree": 2, "disagree": 0}, "on_each_pair's_order": {"agree": 1, "disagree": 0}}, "HSE06 against r²SCAN": {"on_each_member's_sign": {"agree": 2, "disagree": 0}, "on_each_pair's_order": {"agree": 1, "disagree": 0}, "mean_difference": 10.1, "mean_absolute_difference_as_percent_of_the_mean_size": 108.7, "mean_absolute_difference_in_changes_between_members_as_percent_of_their_mean_size": 520.8}, "PBEsol against r²SCAN": {"on_each_member's_sign": {"agree": 2, "disagree": 0}, "on_each_pair's_order": {"agree": 1, "disagree": 0}, "mean_difference": 4.35, "mean_absolute_difference_as_percent_of_the_mean_size": 37.8, "mean_absolute_difference_in_changes_between_members_as_percent_of_their_mean_size": 10.4}}}, {"quantity": "the guest's mean stiffness against being moved alone, as a change in per cent from that of the atom that it replaces", "methods_and_checks": ["Each value is from VASP's force constants in that method, our T-matrix for one defect, and phono3py's Boltzmann equation, with our own sum over the three lowest branches. HSE06 and PBEsol take part of their force constants from r²SCAN, so the three aren't independent. Scattering by free carriers is left out, and for dopants that give them the measured added resistivity is typically four times r²SCAN's. For other impurities r²SCAN's is typically off by a factor of 1.6, either way. Both missed our pass mark of 1.5."], "members": [{"member": "GaAs", "note": "It's rough in HSE06, for a reason that its own record gives.", "r²SCAN": -6.0, "HSE06": -14.0, "PBEsol": 0.0}, {"member": "GaN", "r²SCAN": -23.0, "HSE06": -18.0, "PBEsol": -28.0}], "agreement": {"margin": 2.0, "all methods": {"on_each_member's_sign": {"agree": 1, "disagree": 0, "too_close_to_tell": 1}, "on_each_pair's_order": {"agree": 1, "disagree": 0}}, "HSE06 against r²SCAN": {"on_each_member's_sign": {"agree": 2, "disagree": 0}, "on_each_pair's_order": {"agree": 1, "disagree": 0}, "mean_difference": -1.5, "mean_absolute_difference_as_percent_of_the_mean_size": 44.8, "mean_absolute_difference_in_changes_between_members_as_percent_of_their_mean_size": 76.5}, "PBEsol against r²SCAN": {"on_each_member's_sign": {"agree": 1, "disagree": 0, "too_close_to_tell": 1}, "on_each_pair's_order": {"agree": 1, "disagree": 0}, "mean_difference": 0.5, "mean_absolute_difference_as_percent_of_the_mean_size": 37.9, "mean_absolute_difference_in_changes_between_members_as_percent_of_their_mean_size": 64.7}}}]}